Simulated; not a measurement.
{"material": "amorphous AlTaO₄ on InGaSb₂", "family": "amorphous insulators on silicon, germanium and other cubic channels", "design": {"channel": "InGaSb2", "host": "Ta", "guest": "Al", "share": 0.5, "nitrogen": 0}, "what": "one periodic stack of amorphous AlTaO₄ and InGaSb₂(001), with two interfaces", "formula": "Al29Ga24In24Ta29O128Sb40", "method": "A stack is periodic, with two abrupt interfaces on InGaSb₂(001), and has no native oxide, interlayer, hydrogen or fixed charge. Both of the channel's faces end in Ga and In. The insulator has just enough extra anions to take the electrons of the faces' cut bonds. The channel is an unstrained, ordered cell of eight atoms, and not a random alloy. The insulator was melted and quenched between the faces by the learned potential PET-MAD, with every mass set to 25 u, under restraints that keep the channel whole, its back bonds free of anions, the anions apart and the film unpolarised. Then r²SCAN relaxed it for up to about eight steps at one k-point, with the channel's inner planes held, and lined up the two sides by the potentials at their atoms. The insulator's edges are medians over 6 cells of the glass alone, which PET-MAD quenched and r²SCAN relaxed. They are from PBE0 with 1/ε∞ of exact exchange, in one snapshot of PET-MAD's zero-point and 300 K vibrations. The channel's edges are HSE06's at r²SCAN's lattice, with the valence edge raised as spin–orbit coupling raises r²SCAN's. The code is our DFT code, but for the channel's lattice and spin–orbit shift and the glass's ε∞, which are VASP's.", "check_against_measurements": {"summary": "This method failed its check, against internal photoemission from one group on 12 channels and photoemission from seven groups on silicon. Between channels, a change in the insulator's conduction edge over the channel's valence edge was 0.68 eV off (root mean square), where 0.5 was allowed and predicting no change gives 0.70. A change of insulator was 0.69 eV off for electrons, against 0.64, and 0.87 for holes, against 0.92. Without silica, both were about twice as far off as predicting no change. Against internal photoemission, the conduction edges of insulators other than silica lay 0.5 eV too low on silicon, on average, and 0.5 eV too high on germanium. Barriers for holes were 0.7 eV too high on average, and Al₂O₃'s and HfO₂'s on silicon 0.9 to 2.3 eV too high. Nine of the alloy channels weren't compared, SiGe among them. The channel's gap, which the barrier for electrons subtracts, is unchecked, as are the density, the permittivity and the bonds.", "properties": {}}, "caveats": ["The potential feels no long-range field, and it sets where the ions near the interface end up, and so the interface's dipole. Melting eight pairs again in r²SCAN moved their mean barriers by up to 0.7 eV, and the standard errors leave that out.", "A stack has a gap if r²SCAN gives it over 0.3 eV at its one k-point. The others are averaged in, and the mean is unsound if they are the majority.", "By our own rule, a cell is partly crystallised if its cations' strongest Bragg peak is over half a perfect crystal's. Glassy ones have 0.15 to 0.4 of it, and some lie between.", "The hybrid's gaps of these glasses can miss those of real films by about 2 eV either way. Silica's is 9.9 eV against a measured 8.9 (Afanas'ev and Stesmans, 2000)."], "caution": "Some of these results are doubtful; see the notes after them.", "this_stack": {"electron_barrier_ev": 3.007, "hole_barrier_ev": 3.235, "r2scan_gap_at_one_k_point_ev": 1.01}, "mean_of_all_stacks": {"electron_barrier_ev": 2.535, "hole_barrier_ev": 3.706, "percent_with_a_gap": 100.0}, "partly_crystallised": false, "strongest_bragg_peak_of_the_cations": 0.173, "mean_atom_of_the_channel_faces": {"bonds_to_insulator_anions": 2.188, "bonds_to_insulator_cations": 0.188, "bonds_along_the_face": 0.0, "share_with_under_four_bonds": 0.0}, "largest_force_left_ev_angstrom": 0.107, "quench_ps": 13.8, "structure_from_learned_potential": {"lattice_angstrom": [[12.697, 0.0, 0.0], [0.0, 12.697, 0.0], [0.0, 0.0, 33.997]], "sites_fractional": [["Ga", 0.0074, 0.0615, 0.4743], ["In", 0.2185, 0.236, 0.473], ["Ga", 0.0364, 0.5399, 0.4544], ["In", 0.2489, 0.7467, 0.45], ["Ga", 0.4769, 0.0026, 0.4605], ["In", 0.7775, 0.2692, 0.4846], ["Ga", 0.5517, 0.5432, 0.4592], ["In", 0.7728, 0.7573, 0.4645], ["Sb", 0.124, 0.3764, 0.4184], ["Sb", 0.3716, 0.1406, 0.4192], ["Sb", 0.1101, 0.8976, 0.4213], ["Sb", 0.4029, 0.6296, 0.4134], ["Sb", 0.6272, 0.3665, 0.4245], ["Sb", 0.8776, 0.146, 0.4234], ["Sb", 0.6194, 0.8799, 0.4225], ["Sb", 0.8899, 0.6337, 0.4131], ["Ga", 0.0018, 0.2542, 0.3734], ["In", 0.2513, 0.0027, 0.3732], ["Ga", 0.0112, 0.7636, 0.3723], ["In", 0.2573, 0.5025, 0.3724], ["Ga", 0.5027, 0.2584, 0.3745], ["In", 0.7541, 0.0048, 0.3754], ["Ga", 0.5118, 0.7604, 0.3709], ["In", 0.747, 0.4948, 0.3739], ["Sb", 0.1164, 0.125, 0.3268], ["Sb", 0.3836, 0.375, 0.3268], ["Sb", 0.1164, 0.625, 0.3268], ["Sb", 0.3836, 0.875, 0.3268], ["Sb", 0.6164, 0.125, 0.3268], ["Sb", 0.8836, 0.375, 0.3268], ["Sb", 0.6164, 0.625, 0.3268], ["Sb", 0.8836, 0.875, 0.3268], ["Ga", 0.0, 0.0, 0.2801], ["In", 0.25, 0.25, 0.2801], ["Ga", 0.0, 0.5, 0.2801], ["In", 0.25, 0.75, 0.2801], ["Ga", 0.5, 0.0, 0.2801], ["In", 0.75, 0.25, 0.2801], ["Ga", 0.5, 0.5, 0.2801], ["In", 0.75, 0.75, 0.2801], ["Sb", 0.1164, 0.375, 0.2334], ["Sb", 0.3836, 0.125, 0.2334], ["Sb", 0.1164, 0.875, 0.2334], ["Sb", 0.3836, 0.625, 0.2334], ["Sb", 0.6164, 0.375, 0.2334], ["Sb", 0.8836, 0.125, 0.2334], ["Sb", 0.6164, 0.875, 0.2334], ["Sb", 0.8836, 0.625, 0.2334], ["Ga", 0.0, 0.25, 0.1867], ["In", 0.25, 0.0, 0.1867], ["Ga", 0.0, 0.75, 0.1867], ["In", 0.25, 0.5, 0.1867], ["Ga", 0.5, 0.25, 0.1867], ["In", 0.75, 0.0, 0.1867], ["Ga", 0.5, 0.75, 0.1867], ["In", 0.75, 0.5, 0.1867], ["Sb", 0.1164, 0.125, 0.1401], ["Sb", 0.3836, 0.375, 0.1401], ["Sb", 0.1164, 0.625, 0.1401], ["Sb", 0.3836, 0.875, 0.1401], ["Sb", 0.6164, 0.125, 0.1401], ["Sb", 0.8836, 0.375, 0.1401], ["Sb", 0.6164, 0.625, 0.1401], ["Sb", 0.8836, 0.875, 0.1401], ["Ga", 0.9954, 0.0017, 0.0922], ["In", 0.2566, 0.2453, 0.0929], ["Ga", 0.0037, 0.493, 0.0973], ["In", 0.2417, 0.7611, 0.0938], ["Ga", 0.4975, 0.0031, 0.0913], ["In", 0.7453, 0.2522, 0.0912], ["Ga", 0.5012, 0.4988, 0.0927], ["In", 0.7387, 0.7613, 0.0958], ["Sb", 0.1173, 0.372, 0.0509], ["Sb", 0.3742, 0.1231, 0.0392], ["Sb", 0.1201, 0.8919, 0.0437], ["Sb", 0.365, 0.6223, 0.0497], ["Sb", 0.6005, 0.3686, 0.0436], ["Sb", 0.8712, 0.1171, 0.0442], ["Sb", 0.6066, 0.8743, 0.0457], ["Sb", 0.8744, 0.6187, 0.0605], ["Ga", 0.0166, 0.2302, 0.007], ["In", 0.2316, 0.0252, 0.9826], ["Ga", 0.009, 0.7284, 0.0201], ["In", 0.205, 0.5294, 0.0043], ["Ga", 0.4583, 0.2673, 0.9915], ["In", 0.7196, 0.0063, 0.9926], ["Ga", 0.4382, 0.7766, 0.0078], ["In", 0.738, 0.5138, 0.0089], ["O", 0.5926, 0.6522, 0.7651], ["O", 0.69, 0.3994, 0.5079], ["O", 0.9368, 0.3676, 0.6556], ["O", 0.2662, 0.8795, 0.6747], ["O", 0.5941, 0.9431, 0.8191], ["O", 0.0177, 0.639, 0.7737], ["O", 0.2693, 0.6807, 0.633], ["O", 0.8915, 0.7036, 0.9067], ["Al", 0.0259, 0.225, 0.5489], ["O", 0.0066, 0.5101, 0.9162], ["O", 0.0534, 0.711, 0.5597], ["Ta", 0.8611, 0.2629, 0.6836], ["O", 0.3614, 0.3199, 0.8698], ["Al", 0.8358, 0.7911, 0.9416], ["Ta", 0.2812, 0.9028, 0.526], ["Ta", 0.3142, 0.412, 0.9199], ["O", 0.0587, 0.4828, 0.5074], ["O", 0.9408, 0.3451, 0.8883], ["O", 0.2613, 0.5226, 0.9494], ["O", 0.4846, 0.2041, 0.5668], ["O", 0.4713, 0.8478, 0.7606], ["O", 0.5983, 0.1185, 0.8777], ["O", 0.4019, 0.6251, 0.7615], ["Al", 0.7258, 0.6282, 0.7591], ["O", 0.902, 0.0593, 0.8546], ["Ta", 0.3593, 0.2464, 0.8249], ["O", 0.0482, 0.1432, 0.7701], ["O", 0.2788, 0.1262, 0.8394], ["Ta", 0.2914, 0.1792, 0.5693], ["Al", 0.6131, 0.9794, 0.8693], ["Ta", 0.7205, 0.5308, 0.525], ["O", 0.6817, 0.0899, 0.5914], ["Ta", 0.4384, 0.6984, 0.6352], ["Ta", 0.2788, 1.0, 0.8699], ["O", 0.3652, 0.9241, 0.4802], ["O", 0.1341, 0.2989, 0.7321], ["Al", 0.7107, 0.9749, 0.7914], ["O", 0.5273, 0.0304, 0.7054], ["O", 0.1439, 0.3349, 0.6501], ["Al", 0.4947, 0.2803, 0.6128], ["O", 0.2324, 0.1702, 0.6705], ["O", 0.7412, 0.9516, 0.8817], ["O", 0.9641, 0.904, 0.9027], ["Al", 0.2812, 0.2998, 0.6565], ["Al", 0.6646, 0.7151, 0.6732], ["O", 0.5444, 0.1905, 0.6472], ["O", 0.9125, 0.2521, 0.8115], ["O", 0.7708, 0.3782, 0.6967], ["Al", 0.6835, 0.4532, 0.6104], ["O", 0.4841, 0.7547, 0.953], ["Ta", 0.0133, 0.0319, 0.738], ["Al", 0.1706, 0.5606, 0.5145], ["Ta", 0.9116, 0.8029, 0.7866], ["O", 0.4996, 0.2113, 0.8139], ["O", 0.5061, 0.9836, 0.5681], ["Ta", 0.6434, 0.2331, 0.8333], ["Al", 0.0827, 0.132, 0.9243], ["O", 0.7428, 0.1078, 0.9411], ["O", 0.7617, 0.8042, 0.6612], ["O", 0.3502, 0.3199, 0.9613], ["O", 0.9485, 0.8848, 0.5854], ["O", 0.0836, 0.163, 0.5026], ["O", 0.3506, 0.2802, 0.6126], ["O", 0.223, 0.7055, 0.7947], ["O", 0.8054, 0.5134, 0.7537], ["O", 0.0839, 0.7677, 0.6373], ["Ta", 0.7848, 0.2026, 0.5856], ["Ta", 0.0205, 0.303, 0.7741], ["O", 0.3288, 0.7405, 0.5093], ["O", 0.8718, 0.7678, 0.5127], ["O", 0.8218, 0.9233, 0.9558], ["Ta", 0.0077, 0.6536, 0.9344], ["O", 0.1104, 0.1625, 0.9746], ["O", 0.2005, 0.5036, 0.7491], ["O", 0.7147, 0.1877, 0.5325], ["O", 0.9221, 0.3026, 0.5145], ["O", 0.6024, 0.577, 0.982], ["O", 0.1665, 0.9128, 0.8602], ["O", 0.0159, 0.7728, 0.8319], ["O", 0.8237, 0.6742, 0.7936], ["O", 0.7543, 0.3363, 0.9364], ["O", 0.0188, 0.9092, 0.768], ["Al", 0.7695, 0.2151, 0.765], ["Ta", 0.2217, 0.0123, 0.6588], ["O", 0.3217, 0.8581, 0.5751], ["O", 0.7692, 0.2204, 0.8704], ["O", 0.3348, 0.0455, 0.6193], ["Al", 0.1061, 0.6735, 0.8145], ["O", 0.7075, 0.744, 0.9453], ["O", 0.0238, 0.3596, 0.5745], ["O", 0.9573, 0.9657, 0.5079], ["O", 0.3871, 0.704, 0.6909], ["O", 0.7811, 0.1931, 0.6446], ["O", 0.8407, 0.5294, 0.9607], ["O", 0.325, 0.3649, 0.6968], ["Al", 0.9578, 0.4235, 0.5351], ["Al", 0.4822, 0.7176, 0.7348], ["O", 0.5639, 0.9966, 0.9661], ["O", 0.8674, 0.0349, 0.7301], ["O", 0.7177, 0.1143, 0.7975], ["O", 0.3094, 0.3201, 0.7822], ["O", 0.5618, 0.0695, 0.4961], ["Ta", 0.6292, 0.1134, 0.681], ["O", 0.9548, 0.3327, 0.9755], ["Al", 0.1139, 0.2336, 0.6865], ["O", 0.8622, 0.8057, 0.734], ["O", 0.4377, 0.4819, 0.9061], ["O", 0.2896, 0.0481, 0.5402], ["O", 0.9443, 0.9271, 0.6718], ["Ta", 0.3766, 0.6133, 0.5323], ["Al", 0.0437, 0.4006, 0.624], ["O", 0.1363, 0.6386, 0.4728], ["O", 0.9406, 0.1292, 0.9246], ["O", 0.3776, 0.9329, 0.839], ["O", 0.1505, 0.1917, 0.5769], ["O", 0.5703, 0.6443, 0.6458], ["O", 0.0953, 0.3475, 0.8188], ["Al", 0.2542, 0.3775, 0.7396], ["O", 0.2244, 0.6038, 0.5599], ["Ta", 0.8873, 0.4038, 0.9371], ["O", 0.9977, 0.4448, 0.7579], ["O", 0.5154, 0.4979, 0.8252], ["O", 0.5737, 0.7867, 0.7022], ["O", 0.485, 0.7297, 0.8307], ["O", 0.3745, 0.0058, 0.915], ["Al", 0.0745, 0.566, 0.7318], ["O", 0.2979, 0.5133, 0.503], ["O", 0.0775, 0.1859, 0.8762], ["O", 0.682, 0.617, 0.4797], ["Al", 0.2479, 0.7423, 0.6802], ["Ta", 0.8293, 0.5152, 0.6923], ["Ta", 0.667, 0.2185, 0.9192], ["Al", 0.4116, 0.9389, 0.6009], ["O", 0.9909, 0.177, 0.6853], ["O", 0.1166, 0.9836, 0.6244], ["O", 0.8639, 0.5228, 0.5332], ["O", 0.7075, 0.1907, 0.7182], ["Al", 0.4958, 0.617, 0.8032], ["O", 0.5572, 0.2336, 0.9542], ["O", 0.563, 0.3936, 0.6161], ["Al", 0.0158, 0.888, 0.6306], ["Ta", 0.597, 0.656, 0.9377], ["O", 0.886, 0.2621, 0.7417], ["Al", 0.9108, 0.5438, 0.787], ["O", 0.6003, 0.3331, 0.874], ["O", 0.8194, 0.8973, 0.8065], ["O", 0.4255, 0.6333, 0.5844], ["O", 0.1036, 0.7353, 0.9082], ["O", 0.2974, 0.2623, 0.5256], ["O", 0.7338, 0.6331, 0.7061], ["Ta", 0.9844, 0.8391, 0.5361], ["Ta", 0.5794, 0.1004, 0.5499], ["O", 0.3628, 0.8873, 0.9839], ["O", 0.9389, 0.4941, 0.8333], ["Ta", 0.1331, 0.6601, 0.6032], ["O", 0.1398, 0.8708, 0.5195], ["O", 0.1278, 0.5714, 0.8482], ["O", 0.0726, 0.5357, 0.6186], ["O", 0.765, 0.3478, 0.5889], ["O", 0.083, 0.6314, 0.9875], ["Ta", 0.9346, 0.2009, 0.8624], ["Al", 0.5599, 0.9088, 0.7271], ["O", 0.1782, 0.6703, 0.715], ["Al", 0.4766, 0.8561, 0.8142], ["O", 0.7177, 0.0044, 0.6669], ["O", 0.1345, 0.0242, 0.7053], ["O", 0.1842, 0.0368, 0.9226], ["O", 0.5402, 0.8839, 0.8942], ["Ta", 0.8589, 0.0062, 0.9067], ["Al", 0.0601, 0.8368, 0.8758], ["Al", 0.5436, 0.4677, 0.8729], ["O", 0.4676, 0.8377, 0.6288], ["O", 0.6893, 0.9328, 0.7427], ["O", 0.7711, 0.5238, 0.642], ["O", 0.7005, 0.311, 0.7934], ["O", 0.5029, 0.5662, 0.5099], ["Al", 0.2649, 0.6294, 0.7568], ["O", 0.1797, 0.3943, 0.8934], ["O", 0.9343, 0.7497, 0.9743], ["Ta", 0.469, 0.9157, 0.9406], ["O", 0.6649, 0.5513, 0.5734], ["Ta", 0.0621, 0.4482, 0.8618], ["Ta", 0.8122, 0.9081, 0.6955], ["O", 0.9703, 0.5617, 0.6958], ["O", 0.6227, 0.5679, 0.8957], ["O", 0.9214, 0.1622, 0.5747]]}, "structure_after_r2scan": {"lattice_angstrom": [[12.697, 0.0, 0.0], [0.0, 12.697, 0.0], [0.0, 0.0, 33.997]], "sites_fractional": [["Ga", 0.0161, 0.0445, 0.4739], ["In", 0.2232, 0.2251, 0.4745], ["Ga", 0.04, 0.5281, 0.4534], ["In", 0.2541, 0.7379, 0.4519], ["Ga", 0.4747, 0.9851, 0.4622], ["In", 0.7786, 0.2531, 0.4855], ["Ga", 0.554, 0.537, 0.4613], ["In", 0.7694, 0.7501, 0.4662], ["Sb", 0.1274, 0.3653, 0.4185], ["Sb", 0.3774, 0.1336, 0.4219], ["Sb", 0.1153, 0.8896, 0.4227], ["Sb", 0.4066, 0.6249, 0.414], ["Sb", 0.6283, 0.3617, 0.4256], ["Sb", 0.8824, 0.1362, 0.4243], ["Sb", 0.6192, 0.8717, 0.4228], ["Sb", 0.8922, 0.6308, 0.4152], ["Ga", 0.9992, 0.2503, 0.3732], ["In", 0.2523, 0.0034, 0.3739], ["Ga", 0.0089, 0.7612, 0.3724], ["In", 0.2565, 0.4997, 0.3731], ["Ga", 0.5021, 0.2574, 0.3748], ["In", 0.7524, 0.0026, 0.3761], ["Ga", 0.5103, 0.7577, 0.3704], ["In", 0.7466, 0.4936, 0.375], ["Sb", 0.1164, 0.125, 0.3268], ["Sb", 0.3836, 0.375, 0.3268], ["Sb", 0.1164, 0.625, 0.3268], ["Sb", 0.3836, 0.875, 0.3268], ["Sb", 0.6164, 0.125, 0.3268], ["Sb", 0.8836, 0.375, 0.3268], ["Sb", 0.6164, 0.625, 0.3268], ["Sb", 0.8836, 0.875, 0.3268], ["Ga", 0.0, 0.0, 0.2801], ["In", 0.25, 0.25, 0.2801], ["Ga", 0.0, 0.5, 0.2801], ["In", 0.25, 0.75, 0.2801], ["Ga", 0.5, 0.0, 0.2801], ["In", 0.75, 0.25, 0.2801], ["Ga", 0.5, 0.5, 0.2801], ["In", 0.75, 0.75, 0.2801], ["Sb", 0.1164, 0.375, 0.2334], ["Sb", 0.3836, 0.125, 0.2334], ["Sb", 0.1164, 0.875, 0.2334], ["Sb", 0.3836, 0.625, 0.2334], ["Sb", 0.6164, 0.375, 0.2334], ["Sb", 0.8836, 0.125, 0.2334], ["Sb", 0.6164, 0.875, 0.2334], ["Sb", 0.8836, 0.625, 0.2334], ["Ga", 0.0, 0.25, 0.1867], ["In", 0.25, 0.0, 0.1867], ["Ga", 0.0, 0.75, 0.1867], ["In", 0.25, 0.5, 0.1867], ["Ga", 0.5, 0.25, 0.1867], ["In", 0.75, 0.0, 0.1867], ["Ga", 0.5, 0.75, 0.1867], ["In", 0.75, 0.5, 0.1867], ["Sb", 0.1164, 0.125, 0.1401], ["Sb", 0.3836, 0.375, 0.1401], ["Sb", 0.1164, 0.625, 0.1401], ["Sb", 0.3836, 0.875, 0.1401], ["Sb", 0.6164, 0.125, 0.1401], ["Sb", 0.8836, 0.375, 0.1401], ["Sb", 0.6164, 0.625, 0.1401], ["Sb", 0.8836, 0.875, 0.1401], ["Ga", 0.993, 0.0021, 0.0925], ["In", 0.2578, 0.2444, 0.0926], ["Ga", 0.0042, 0.4923, 0.0968], ["In", 0.2444, 0.7574, 0.0932], ["Ga", 0.4973, 0.0028, 0.0912], ["In", 0.745, 0.2521, 0.0903], ["Ga", 0.5018, 0.4978, 0.0925], ["In", 0.742, 0.7575, 0.0954], ["Sb", 0.1169, 0.3689, 0.0501], ["Sb", 0.3713, 0.1154, 0.0397], ["Sb", 0.114, 0.8846, 0.0445], ["Sb", 0.3672, 0.6179, 0.0479], ["Sb", 0.5991, 0.3698, 0.0415], ["Sb", 0.8673, 0.1115, 0.0437], ["Sb", 0.6059, 0.8704, 0.0458], ["Sb", 0.8753, 0.6156, 0.0581], ["Ga", 0.0178, 0.2209, 0.0083], ["In", 0.2272, 0.0061, 0.986], ["Ga", 0.0051, 0.7256, 0.016], ["In", 0.2066, 0.5241, 0.0029], ["Ga", 0.4562, 0.2581, 0.9918], ["In", 0.7177, 0.9966, 0.9909], ["Ga", 0.4437, 0.772, 0.0071], ["In", 0.74, 0.5126, 0.0066], ["O", 0.5869, 0.6352, 0.7677], ["O", 0.7015, 0.3907, 0.5075], ["O", 0.9415, 0.3324, 0.6513], ["O", 0.2612, 0.8599, 0.6745], ["O", 0.5794, 0.9308, 0.82], ["O", 0.0095, 0.6231, 0.774], ["O", 0.2544, 0.6637, 0.6347], ["O", 0.8989, 0.6806, 0.9029], ["Al", 0.0285, 0.2071, 0.5486], ["O", 0.0111, 0.4923, 0.9158], ["O", 0.0389, 0.7063, 0.565], ["Ta", 0.8612, 0.2415, 0.6822], ["O", 0.3629, 0.3015, 0.871], ["Al", 0.8523, 0.7945, 0.9311], ["Ta", 0.2769, 0.8851, 0.5277], ["Ta", 0.3122, 0.3945, 0.9192], ["O", 0.0616, 0.4665, 0.5059], ["O", 0.9429, 0.3246, 0.8893], ["O", 0.2523, 0.5062, 0.9468], ["O", 0.4884, 0.1813, 0.5695], ["O", 0.4627, 0.8287, 0.7638], ["O", 0.5868, 0.115, 0.8784], ["O", 0.3955, 0.6091, 0.7654], ["Al", 0.7197, 0.6116, 0.7609], ["O", 0.9184, 0.0461, 0.8547], ["Ta", 0.3618, 0.2342, 0.8247], ["O", 0.0485, 0.1233, 0.7681], ["O", 0.2869, 0.1094, 0.8374], ["Ta", 0.2917, 0.1596, 0.5713], ["Al", 0.5995, 0.9778, 0.8689], ["Ta", 0.7303, 0.5198, 0.5262], ["O", 0.6892, 0.0635, 0.5907], ["Ta", 0.4268, 0.6804, 0.6409], ["Ta", 0.2671, 0.9893, 0.8701], ["O", 0.3611, 0.9064, 0.4811], ["O", 0.1286, 0.2862, 0.7324], ["Al", 0.703, 0.9565, 0.7954], ["O", 0.5213, 0.0192, 0.7129], ["O", 0.1464, 0.3185, 0.6504], ["Al", 0.4961, 0.2592, 0.6146], ["O", 0.2294, 0.153, 0.673], ["O", 0.7328, 0.9626, 0.8754], ["O", 0.9363, 0.8815, 0.8992], ["Al", 0.2823, 0.2806, 0.6585], ["Al", 0.6561, 0.7032, 0.675], ["O", 0.5429, 0.1714, 0.6503], ["O", 0.8983, 0.2147, 0.807], ["O", 0.7753, 0.3608, 0.6945], ["Al", 0.6835, 0.4335, 0.6108], ["O", 0.4889, 0.7557, 0.9531], ["Ta", 0.0076, 0.0132, 0.7361], ["Al", 0.1741, 0.5418, 0.5137], ["Ta", 0.9047, 0.7848, 0.7882], ["O", 0.5029, 0.2063, 0.8125], ["O", 0.505, 0.9612, 0.5715], ["Ta", 0.6481, 0.2208, 0.8323], ["Al", 0.0821, 0.1123, 0.9266], ["O", 0.7388, 0.1001, 0.9399], ["O", 0.7561, 0.7914, 0.6641], ["O", 0.344, 0.3043, 0.9616], ["O", 0.9397, 0.8783, 0.5904], ["O", 0.0891, 0.1492, 0.5024], ["O", 0.3521, 0.2592, 0.6149], ["O", 0.215, 0.696, 0.7909], ["O", 0.8012, 0.4974, 0.7546], ["O", 0.0803, 0.7556, 0.6427], ["Ta", 0.786, 0.1833, 0.5857], ["Ta", 0.0124, 0.2814, 0.7733], ["O", 0.3255, 0.7247, 0.5121], ["O", 0.864, 0.7668, 0.516], ["O", 0.8222, 0.9224, 0.9526], ["Ta", 0.0124, 0.6406, 0.9322], ["O", 0.1081, 0.1474, 0.9763], ["O", 0.1973, 0.4923, 0.7475], ["O", 0.7125, 0.174, 0.5338], ["O", 0.9246, 0.2861, 0.5145], ["O", 0.627, 0.6048, 0.9794], ["O", 0.1453, 0.9156, 0.8589], ["O", 0.0126, 0.7575, 0.8313], ["O", 0.8173, 0.6556, 0.7958], ["O", 0.754, 0.3268, 0.9365], ["O", 0.0078, 0.8909, 0.7668], ["Al", 0.7841, 0.1893, 0.7685], ["Ta", 0.2196, 0.9957, 0.6606], ["O", 0.3163, 0.8419, 0.577], ["O", 0.7715, 0.1976, 0.8704], ["O", 0.3319, 0.029, 0.6204], ["Al", 0.1032, 0.6598, 0.813], ["O", 0.7186, 0.7551, 0.929], ["O", 0.033, 0.3418, 0.5727], ["O", 0.9581, 0.9629, 0.5116], ["O", 0.3855, 0.674, 0.6949], ["O", 0.7782, 0.1699, 0.6451], ["O", 0.848, 0.518, 0.96], ["O", 0.3241, 0.3463, 0.6989], ["Al", 0.9633, 0.4066, 0.5344], ["Al", 0.4771, 0.6984, 0.7374], ["O", 0.5564, 0.9966, 0.9671], ["O", 0.8579, 0.0244, 0.7334], ["O", 0.7118, 0.0953, 0.7997], ["O", 0.2986, 0.3098, 0.7847], ["O", 0.5637, 0.0426, 0.4988], ["Ta", 0.6234, 0.0989, 0.6868], ["O", 0.952, 0.3208, 0.977], ["Al", 0.1103, 0.2186, 0.6868], ["O", 0.8501, 0.7855, 0.7359], ["O", 0.4386, 0.4606, 0.9085], ["O", 0.2903, 0.0301, 0.5413], ["O", 0.941, 0.9152, 0.6782], ["Ta", 0.3773, 0.5992, 0.5358], ["Al", 0.047, 0.3795, 0.6225], ["O", 0.1445, 0.6215, 0.4722], ["O", 0.9412, 0.1241, 0.9224], ["O", 0.3616, 0.9074, 0.8427], ["O", 0.1507, 0.1711, 0.5781], ["O", 0.5646, 0.6338, 0.6466], ["O", 0.0622, 0.3056, 0.8258], ["Al", 0.2497, 0.3645, 0.7406], ["O", 0.2118, 0.5933, 0.5601], ["Ta", 0.8883, 0.3897, 0.9374], ["O", 0.9985, 0.4281, 0.7624], ["O", 0.5096, 0.4812, 0.8273], ["O", 0.5674, 0.7735, 0.7053], ["O", 0.4819, 0.7126, 0.8345], ["O", 0.3686, 0.0041, 0.9139], ["Al", 0.0684, 0.5499, 0.7327], ["O", 0.3026, 0.4936, 0.5083], ["O", 0.093, 0.1602, 0.878], ["O", 0.6851, 0.6081, 0.4819], ["Al", 0.1971, 0.7368, 0.6748], ["Ta", 0.821, 0.5016, 0.6936], ["Ta", 0.6625, 0.2139, 0.918], ["Al", 0.4072, 0.9195, 0.6034], ["O", 0.9917, 0.1513, 0.687], ["O", 0.1106, 0.9697, 0.6276], ["O", 0.873, 0.5096, 0.5361], ["O", 0.7112, 0.1742, 0.7213], ["Al", 0.4891, 0.6007, 0.806], ["O", 0.5573, 0.2299, 0.9548], ["O", 0.564, 0.3731, 0.6178], ["Al", 0.0082, 0.8768, 0.6352], ["Ta", 0.6066, 0.6683, 0.9322], ["O", 0.8886, 0.2509, 0.74], ["Al", 0.9053, 0.5272, 0.7889], ["O", 0.6083, 0.324, 0.8742], ["O", 0.8119, 0.8772, 0.8088], ["O", 0.4136, 0.6109, 0.5889], ["O", 0.1034, 0.7311, 0.9066], ["O", 0.3006, 0.2441, 0.528], ["O", 0.7229, 0.6171, 0.7076], ["Ta", 0.976, 0.8363, 0.5403], ["Ta", 0.5808, 0.0754, 0.5523], ["O", 0.3591, 0.8792, 0.9838], ["O", 0.9307, 0.4776, 0.8354], ["Ta", 0.1241, 0.6417, 0.6027], ["O", 0.1336, 0.8565, 0.5232], ["O", 0.1232, 0.5532, 0.8449], ["O", 0.0639, 0.5172, 0.618], ["O", 0.7662, 0.3283, 0.5906], ["O", 0.084, 0.6263, 0.9865], ["Ta", 0.9543, 0.1889, 0.86], ["Al", 0.5515, 0.8933, 0.7316], ["O", 0.1621, 0.6572, 0.7141], ["Al", 0.4656, 0.8377, 0.8174], ["O", 0.7056, 0.9871, 0.671], ["O", 0.1358, 0.9991, 0.7075], ["O", 0.1765, 0.0089, 0.9265], ["O", 0.5372, 0.879, 0.8954], ["Ta", 0.8459, 0.0105, 0.9041], ["Al", 0.048, 0.8286, 0.8747], ["Al", 0.544, 0.4552, 0.8747], ["O", 0.4544, 0.8205, 0.6341], ["O", 0.6838, 0.9147, 0.7461], ["O", 0.7677, 0.5087, 0.6425], ["O", 0.7086, 0.2929, 0.7925], ["O", 0.503, 0.5627, 0.5115], ["Al", 0.2615, 0.6208, 0.7529], ["O", 0.1801, 0.3781, 0.8897], ["O", 0.9363, 0.7439, 0.9687], ["Ta", 0.4628, 0.916, 0.9409], ["O", 0.6663, 0.5306, 0.5736], ["Ta", 0.0565, 0.4335, 0.8628], ["Ta", 0.8021, 0.8936, 0.7], ["O", 0.9645, 0.5366, 0.6968], ["O", 0.6182, 0.5602, 0.8961], ["O", 0.9231, 0.1463, 0.5747]]}, "definitions": "The barrier for holes is the channel's valence edge less the insulator's, and that for electrons is the insulator's conduction edge less the channel's. By our own rule, the glass's valence edge passes over one filled level for every 20 anions, which in oxides usually puts it 0.2 to 0.7 eV under the highest, and with nitrogen can put it further. Its conduction edge passes over up to as many empty levels that are spread over fewer than ten atoms.", "notes_on_the_results": {"caveats": ["The channel has next to no gap in this calculation, and any that the real one has would lower the barrier for electrons."]}, "run_times": ["r²SCAN and HSE06 on the channel's crystal in our DFT code (8 atoms): 296 s on 16 vCPUs (Intel Xeon).", "melt, quench and vibrations of the glass with PET-MAD, 6 runs (108 atoms): 1,697 to 1,790 s each on 4 vCPUs (AMD EPYC).", "r²SCAN relaxation of the glass in our DFT code, 6 runs (108 atoms): 125 to 575 s each on 16 vCPUs (AMD EPYC).", "levels of the glass in our DFT code, once with HSE06 and twice with dielectric-dependent PBE0, 6 runs (108 atoms): 189 to 618 s each on 16 vCPUs (AMD EPYC, Intel Xeon).", "melt and quench of the insulator on the channel with PET-MAD, 10 runs (274 atoms): 667 to 1,857 s each on 16 vCPUs (AMD EPYC, Intel Xeon).", "r²SCAN relaxation of the stack in our DFT code, 10 runs (274 atoms): 377 to 624 s each on 16 vCPUs (AMD EPYC, Intel Xeon)."]}